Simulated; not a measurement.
{"formula": "ScFe6In6", "space_group": "Immm", "property": "Bader charges", "method": {"name": "r²SCAN, with Bader's analysis of the density", "program": "our DFT code", "known_error": "In our tests on over 100 crystals, our DFT code's and VASP's mean charges of an element differed by 0.01 e in the median, and by about 0.3 e at most, in perchlorates, where our DFT code's match a calculation with all the electrons."}, "notes": ["Sites are numbered by element in the order of the structure's list, and are given only where an element's atoms differ by 0.05 e or more.", "A Bader charge is not an oxidation state: in a salt it's usually smaller, and in an alloy it also counts how the atoms share the space.", "Our own script averages the atoms' charges, and gives any maximum of the density on a bond between two like atoms of a non-metal or metalloid to those atoms.", "Electrons between the atoms, as in an electride, count as an atom's unless the density has a maximum there.", "The remaining notes are on the crystal's structure and ground state.", "r²SCAN puts the magnetic metals Cr, Fe and Co too low in energy beside many of their compounds, so one that has been made can seem unstable, most of all where that element is among its competing phases.", "r²SCAN can give a metal moments that are too large, or that the real one lacks, and can choose the wrong order."], "structure": {"cell": {"a": 5.28, "b": 9.117, "c": 9.284}, "sites": [["Sc", "2a", 0, 0, 0], ["Fe", "4j", 0.5, 0, 0.2424], ["Fe", "8k", 0.25, 0.25, 0.25], ["In", "4g", 0, 0.3384, 0], ["In", "4h", 0, 0.3264, 0.5], ["In", "4i", 0, 0, 0.3218]], "relaxed_in": "r²SCAN", "starting_structure": "a guess, made by putting other elements into another crystal's structure, and relaxing or resizing it with learned potentials"}, "values": {"mean_charges_e": {"Sc": 1.47, "Fe": -0.07, "In": -0.17}, "charges_of_unlike_sites_e": {"In1": -0.08, "In2": -0.28, "In3": -0.16}, "mean_basin_volumes_Å3": {"Sc": 12.6, "Fe": 14.2, "In": 20.9}}, "ground_state": {"method": "r²SCAN", "program": "our DFT code", "energy_above_hull_meV_per_atom": 87, "magnetic_order": "ferromagnetic"}, "run_times": {"this_property": ["Our DFT code, r²SCAN single point with Bader charges (13 atoms, 384 k-points, spin-polarised): 98 s on 16 vCPUs (Intel Xeon)."]}}